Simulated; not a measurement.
{"formula": "Cs8Au3HBr4", "space_group": "R-3m", "property": "orbital make-up of the electronic states", "method": {"name": "r²SCAN+rVV10, with Löwdin's projections of the states", "program": "our DFT code", "known_error": "In our tests on 61 crystals, our DFT code and VASP agreed within 0.05 eV on a centre and 1 point on a share nine times in ten, but another choice of orbitals often changes a share by 10 to 60% of itself, and typically moves a centre by 0.1 eV, or by 0.3 for an early metal's d and 0.7 for a metal's p."}, "notes": ["Our DFT code projects the states on free atoms' orbitals, made orthogonal by Löwdin's method, and our own script averages over energy, so counts and shares are approximate.", "A shell's centre is the mean energy of the middle 80% of its filled states, over all its element's atoms, and its marks are the means around their 10% and 90% points. Its count includes its share of the bonds, so a formally empty shell has one too.", "Energies are from the valence-band top, and states are counted down to −12 eV, or −17 for Cs 5p and Br 4p. A shell may have gaps between its marks, so its centre is a mean and needn't be a level. Weight in a distant band can pull a mark far out, and the centre too.", "The shares of the highest filled and the lowest empty state are means over any states that are degenerate with them. Those within 0.3 eV can differ, since a flatter band nearby can outweigh that state.", "The empty d shell of Cs isn't projected on, so the other atoms' shares take in part of that weight.", "These states are calculated without spin–orbit coupling, which would split Au 5d, Br 4p and Cs 5p.", "The remaining notes are on the crystal's structure and ground state.", "In our tests on compounds of Rh, Ir, Pd, Pt or Au with oxygen or a halogen, the gap in r²SCAN+rVV10 was typically 30 to 50% narrower than HSE06's, which may itself be too wide."], "caution": "Some of these results are doubtful; see the notes after them.", "structure": {"cell": {"a": 10.042, "c": 24.769}, "sites": [["Cs", "6c", 0, 0, 0.2496], ["Cs", "18h", 0.1609, 0.8391, 0.58], ["Au", "9d", 0.5, 0, 0.5], ["H", "3b", 0, 0, 0.5], ["Br", "3a", 0, 0, 0], ["Br", "9e", 0.5, 0, 0]], "relaxed_in": "r²SCAN+rVV10", "starting_structure": "a calculated one from the Alexandria database"}, "values": {"filled_shells": {"Cs 5p": {"electrons_per_atom": 6.0, "centre_eV": -8.15, "lower_mark_eV": -8.3, "upper_mark_eV": -8.0}, "Au 5d": {"electrons_per_atom": 10.0, "centre_eV": -1.98, "lower_mark_eV": -2.1, "upper_mark_eV": -1.9}, "H 1s": {"electrons_per_atom": 1.6, "centre_eV": -0.05, "lower_mark_eV": -0.1, "upper_mark_eV": 0.0}, "Br 4p": {"electrons_per_atom": 5.8, "centre_eV": -2.18, "lower_mark_eV": -2.4, "upper_mark_eV": -1.9}}, "shares_within_0.3_eV_of_the_valence_band_top_percent": {"H 1s": 78, "Br 4p": 1, "the rest": 20}, "shares_within_0.3_eV_of_the_conduction_band_bottom_percent": {"Br 4p": 2, "the rest": 98}, "shares_of_the_highest_filled_state_percent": {"H 1s": 79, "Br 4p": 2, "the rest": 18}, "shares_of_the_lowest_empty_state_percent": {"the rest": 100}}, "ground_state": {"method": "r²SCAN+rVV10", "program": "our DFT code", "energy_above_hull_meV_per_atom": 76, "magnetic_order": "none"}, "notes_on_the_results": {"notes": ["The highest energy at which Cs 5p holds most of the states is −7.98 eV, and the next band begins 5.40 eV above that.", "The rest of the states lies in shells that aren't named, such as most elements' outer s, or in no orbital, as between the atoms. At the conduction-band bottom it is so large that the named shells are a poor description. Most metals' empty p shells aren't projected on, so their neighbours' counts and shares take in part of that weight."]}, "run_times": {"this_property": ["Our DFT code, r²SCAN+rVV10 single point with density of states (16 atoms, 3×3×3 k-mesh, 7×7×7 k-mesh for the density of states): 20 s on 16 vCPUs (AMD EPYC)."]}}